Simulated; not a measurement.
{"formula": "Ni2Pd3O8", "space_group": "C2/m", "property": "Bader charges", "method": {"name": "r²SCAN+U (U = 2.4 eV on Ni), with Bader's analysis of the density", "program": "our DFT code", "known_error": "In our tests on over 100 crystals, our DFT code's and VASP's mean charges of an element differed by 0.01 e in the median, and by about 0.3 e at most, in perchlorates, where our DFT code's match a calculation with all the electrons."}, "notes": ["Sites are numbered by element in the order of the structure's list, and are given only where an element's atoms differ by 0.05 e or more.", "A Bader charge is not an oxidation state: in a salt it's usually smaller, and in an alloy it also counts how the atoms share the space.", "Our own script averages the atoms' charges, and gives any maximum of the density on a bond between two like atoms of a non-metal or metalloid to those atoms.", "The remaining notes are on the crystal's structure and ground state.", "In our tests on oxides of divalent Mn or Ni, the gap in r²SCAN with a U was mostly too narrow, by up to 1.8 eV.", "r²SCAN+U can choose the wrong magnetic order, or give one to a crystal that really has none."], "values": {"mean_charges_e": {"Ni": 1.37, "Pd": 1.49, "O": -0.9}, "charges_of_unlike_sites_e": {"Pd1": 1.43, "Pd2": 1.51, "O1": -0.8, "O2": -0.88, "O3": -0.96}, "mean_basin_volumes_Å3": {"Ni": 9.8, "Pd": 10.8, "O": 11.3}}, "structure": {"cell": {"a": 9.408, "b": 5.925, "c": 5.149, "beta": 97.36}, "sites": [["Ni", "4i", 0.2945, 0, 0.9416], ["Pd", "2a", 0, 0, 0], ["Pd", "4h", 0, 0.2526, 0.5], ["O", "4i", 0.1095, 0, 0.3547], ["O", "4i", 0.3865, 0, 0.6247], ["O", "8j", 0.1249, 0.2317, 0.8515]], "relaxed_in": "r²SCAN+U (U = 2.4 eV on Ni)", "starting_structure": "a calculated one from the Alexandria database"}, "ground_state": {"method": "r²SCAN+U", "program": "our DFT code", "energy_above_hull_meV_per_atom": 35, "magnetic_order": "antiferromagnetic"}, "run_times": {"this_property": ["Our DFT code, r²SCAN+U single point with Bader charges (13 atoms, 288 k-points, spin-polarised): 49 s on 16 vCPUs (AMD EPYC)."]}}